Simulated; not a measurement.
{"formula": "La2IrPt", "space_group": "Amm2", "property": "relaxed structure and formation energy", "method": {"name": "r²SCAN", "program": "our DFT code", "known_error": "On alloys and other crystals with few anions or none in our tests, it missed measured formation enthalpies by 0.05 eV per atom and volumes by 1.5% on average. Its competing phases and elements may have used any of our builds. Put on one zero, their energies agreed within 0.13 meV per atom in nine of ten, but about one magnetic run in fifty ended in another state."}, "notes": ["A learned potential took the relaxation's first steps, and DFT finished it. No distortion of lower symmetry was looked for, except any that an order of spins or orbitals brings, so the crystal may be unstable against one.", "The values with spin–orbit coupling rest on a further run, with no atom moved. All the others leave it out. In our tests on six compounds, our DFT code and VASP differed by 0.01 eV per atom on average in the coupling's effect on the formation energy.", "The hull is built from a list of measured and predicted phases of these elements, in the same method. Most of those were relaxed by a learned potential and then loosely by DFT, which in a few left the potential's cell as it was.", "In our tests the cohesive energies of 22 transition metals missed by 0.4 eV per atom on average, and a compound carries its elements' errors in proportion.", "The states at the Fermi level are averaged over about 0.1 eV.", "A label such as La1 counts that element's sites, in the structure's order.", "The formation energy is relative to double hcp La, fcc Ir and fcc Pt."], "structure": {"cell": {"a": 4.369, "b": 4.022, "c": 11.186}, "sites": [["La", "2a", 0, 0, 0], ["La", "2b", 0.5, 0, 0.2765], ["Ir", "2a", 0, 0, 0.7335], ["Pt", "2b", 0.5, 0, 0.5534]], "relaxed_in": "r²SCAN", "before_relaxation": {"source": "a calculated one from the Alexandria database", "space_group": "Amm2", "cell": {"a": 4.426, "b": 4.01, "c": 11.147}, "sites": [["La", "2a", 0, 0, 0], ["La", "2b", 0.5, 0, 0.2766], ["Ir", "2a", 0, 0, 0.7322], ["Pt", "2b", 0.5, 0, 0.5526]]}}, "values": {"formation_energy_eV_per_atom": -1.025, "energy_above_hull_meV_per_atom": 19, "cohesive_energy_eV_per_atom": 6.19, "band_gap_eV": 0.0, "states_at_fermi_level_per_eV_per_atom": 0.49, "unenhanced_sommerfeld_coefficient_mJ_per_K2_per_mol_of_atoms": 1.14, "density_g_per_cm3": 11.24, "volume_Å3_per_atom": 24.57, "magnetic_order": "none", "formation_energy_with_spin_orbit_eV_per_atom": -0.983, "band_gap_with_spin_orbit_eV": 0.0, "states_at_fermi_level_with_spin_orbit_per_eV_per_atom": 0.52, "dimensions_of_bonding": 3, "is_polar": true, "nearest_neighbours_Å": {"Ir–Pt": 2.97, "La–Ir": 2.98}, "neighbours": {"La1": "3 Ir (1 at 2.98 and 2 at 3.30 Å), 4 Pt at 3.03 Å and 8 La (2 at 3.79, 4 at 3.88 and 2 at 4.02 Å)", "La2": "4 Ir at 3.01 Å, 3 Pt (1 at 3.10 and 2 at 3.20 Å) and 8 La (2 at 3.79, 4 at 3.88 and 2 at 4.02 Å)", "Ir": "2 Pt at 2.97 Å and 7 La (1 at 2.98, 4 at 3.01 and 2 at 3.30 Å)", "Pt": "2 Ir at 2.97 Å and 7 La (4 at 3.03, 1 at 3.10 and 2 at 3.20 Å)"}, "lowest_mixture_of_other_formulas": [{"formula": "LaIr", "space_group": "P6_3/mmc", "share_of_atoms": 0.5, "formation_energy_eV_per_atom": -0.8, "structure_is_from": "Alexandria"}, {"formula": "LaPt", "space_group": "Cmcm", "share_of_atoms": 0.5, "formation_energy_eV_per_atom": -1.273, "structure_is_from": "the Materials Project"}], "energy_above_that_mixture_meV_per_atom": 11}, "notes_on_the_results": {"notes": ["The crystal lies 19 meV per atom above another structure of this formula, one built by analogy with a form of IrPtSn₂, in space group P-3m1. That structure has a formation energy of −1.045 eV per atom and 25.9 Å³ per atom, and is listed with 4 atoms in its primitive cell. On its own mesh of k-points, that structure's gap is zero in r²SCAN.", "No lower state came from starting with parallel spins."]}, "run_times": {"relaxation_and_ground_state": ["The learned potential PET-MAD, first guess at the structure, which DFT may not use (4 atoms): 9 s on 4 vCPUs (Intel Xeon).", "Our DFT code, r²SCAN single point, 4 runs (4 atoms): from 10 s (320 k-points, light settings) to 15 s (320 k-points, spin-polarised, light settings) on 4 vCPUs (AMD EPYC), summing to 47 s.", "Our DFT code, r²SCAN relaxation (4 atoms, 420 k-points, 6 steps): 20 s on 4 vCPUs (AMD EPYC).", "Our DFT code, r²SCAN relaxation (4 atoms, 2,112 k-points, 5 steps): 33 s on 16 vCPUs (AMD EPYC).", "Our DFT code, r²SCAN single point with band energies (4 atoms, 480 k-points, bands at 358 k-points): 36 s on 4 vCPUs (AMD EPYC).", "Our DFT code, r²SCAN single point with density of states (4 atoms, 1,755 k-points): 47 s on 4 vCPUs (AMD EPYC).", "Our DFT code, r²SCAN+SOC single point with density of states (4 atoms, 1,755 k-points): 36 s on 16 vCPUs (AMD EPYC).", "Together these used 29 vCPU-minutes."]}}